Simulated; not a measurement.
{"subject": "β-Ga₂O₃ with H on 1.11% of the O sites (6.3×10²⁰ cm⁻³)", "series": ["Dopants on 1.11% of the O sites of β-Ga₂O₃ (6.3×10²⁰ cm⁻³)", "H on O in β-Ga₂O₃"], "host": {"name": "β-Ga₂O₃", "space_group": "C2/m", "conventional_vectors_ang": {"a": [12.256, 0.0, 0.005], "b": [0.0, 3.04, 0.0], "c": [-1.389, 0.0, 5.641]}, "about": "Its lattice was relaxed beforehand in our DFT code, with r²SCAN.", "conduction_edge_at": "Γ", "valence_edge_at": "a point 0.70 Å⁻¹ from Γ"}, "cell": {"about": "One neutral dopant in a periodic cell with the undoped lattice, so the dopants form an ordered array, all of them substitutional, with no pairs, clusters or compensating defects. It doesn't show whether so much can be dissolved, or how much of it would be active in a real sample. In particular, one neutral dopant can't form a negative DX centre by taking another's electron.", "formula": "Ga60O89H", "nearest_dopants_apart_ang": 12.1, "vectors_ang": [[7.517, 7.599, -5.638], [7.517, -7.599, -5.638], [-10.868, 0.0, -5.646]]}, "structure": {"method": "r²SCAN in VASP 6.6.1 (our patched build), on a k-mesh of 3×3×3, through Γ, with our own optimiser. PBEsol first relaxed 13 starts with no symmetry in a cell of 60 atoms: the dopant on each of the 3 distinct sites, and on the best one or two, with its neighbours moved out or in, with a bond broken in either of two ways, and shaken. r²SCAN then relaxed the lowest few there, each with the symmetry that it nearly had, and the best once more with no symmetry and a bond stretched. The lowest, and up to three others that might be lower at this concentration, were then relaxed in this cell. A form with less symmetry is taken only if it's lower by about 0.03 eV. In r²SCAN, a dopant whose valence differs from the replaced atom's began with a moment, and unless one is given lost it, or was lower without it. A hybrid's own relaxation, which wasn't run, might trap a carrier that this leaves free.", "site": "O 4i, beside 3 Ga (1 of them tetrahedral)", "point_group": "m", "keeps_the_site's_symmetry": true, "dopant's_move_ang": 0.22, "bonds_ang": ["Ga 1.621", "Ga 2.282", "Ga 2.282"], "the_replaced_atom's_bonds_ang": ["Ga 1.836", "Ga 1.945", "Ga 1.945"], "atoms_near_the_dopant_ang": ["H 0.000 0.000 0.000", "Ga -0.475 0.000 -1.549", "Ga -0.439 1.649 1.516", "Ga -0.439 -1.649 1.516", "O -0.581 0.000 2.677", "O -1.485 1.510 -1.825", "O -1.485 -1.510 -1.825", "O -2.264 -1.508 1.007", "O -2.264 1.508 1.007", "O 1.461 1.487 2.020", "O 1.461 -1.487 2.020", "O 2.324 1.508 -1.010", "O 2.324 -1.507 -1.010", "O 0.835 0.000 -2.872", "O -0.034 3.033 0.243", "O -0.034 -3.033 0.243", "Ga 2.847 1.523 0.749", "Ga 2.847 -1.523 0.749", "Ga -3.306 0.000 0.755", "Ga -0.493 3.037 -1.545", "Ga -0.493 -3.037 -1.545", "Ga 2.724 0.000 -2.183", "Ga 1.357 0.000 3.443", "O -3.769 0.000 -1.015", "O 3.836 0.000 1.050"], "other_forms": [{"energy_over_it_eV": 0.18, "site": "O 4i, beside 3 Ga (2 of them tetrahedral)", "point_group": "m", "keeps_the_site's_symmetry": true, "dopant's_move_ang": 0.3, "bonds_ang": ["Ga 1.727", "Ga 1.727", "Ga 2.457"]}], "notes": ["Another site or form lies close, and the other methods might prefer it."]}, "lattice_strain": {"method": "r²SCAN in VASP 6.6.1 (our patched build): the doped cell's stress, less the undoped cell's and corrected for the plane waves' cutoff and the forces left on its atoms, over the host's stiffness. This is the strain that would free the cell, to first order, averaged over the dopant's orientations. It includes the free carriers' own effect. The bands below are at the undoped lattice, and the gap's further change is the undoped host's under this strain, in r²SCAN.", "known_error": "Against measured lattices, for 17 dopants in Si, Ge, diamond, GaAs, GaSb and two oxides, the median error in the strain over the dopants' density was 0.25 Å³, or 9%, with every sign right, which passed our check. In those oxides, Nb's in SrTiO₃ was 1% too large, and Sn's in In₂O₃ 37% too small. It has no layered host.", "mean_linear_strain_percent": 0.138, "by_axis_percent": {"along a": 0.076, "along b": 0.195, "normal to a and b": 0.141}, "linear_strain_over_the_dopants'_density_ang3": 2.17, "gap's_further_change_eV": -0.032}, "bands": {"method": "Each method is a self-consistent run in VASP 6.6.1 (our patched build) on the structure above, with a Gaussian smearing of 0.08 eV and no spin–orbit coupling. Our own script unfolds its orbitals by projecting them on the host's Bloch states. A doped cell's band edge is where most of the weight of the host's edge state has gone, so the dopant's own states may lie in the gap beyond it. Where the dopant splits degenerate states, an edge or valley is the mean of those that fold onto one k-point of the cell. Changes are from the same cell with no dopant, and an edge's own shift is against the mean potential at the cores of the host's atoms beyond the dopant's neighbours. A share on an atom is that of the weight within all the atoms' spheres. Carriers count as free where over half of their orbital (or 35%, if that gives a whole number of them) lies on the host's few states nearest the edge, or nearly all on its nearest dozen, and the edge itself holds some. Two filled orbitals that share one such state evenly count as one. The plane waves reach 430 eV, with the PAW files Ga_d_GW, H_GW and O_GW. The undoped host's Fermi surface for that many carriers comes from fine k-meshes of its primitive cell, in the same method, at 0 K, and gives the rigid bands' values. The unfolded band's shift and slope at one pair of k-points then give the values with the dopant, and those with the same carriers in a uniform background in its place. Those points lie away from the array's Bragg planes, on HSE06's surface for the nearest of 0.5, 1, 2 or 3 carriers in the cell. An ordered array also slows an orbital just by mixing in the host's states that it folds nearby, as a random alloy wouldn't. So the slope is divided by that which the same mixture of up to 14 of the nearest would have in the rigid bands. The Fermi level and the edges keep the array's repulsion between those states, except among nearly level ones, whose mean is taken. The optical mass is ne²/ε₀ωp², with ωp unscreened, so a measured plasma edge lies lower by about √ε∞. It has no enhancement by phonons. None of these functionals has the carriers' dynamical screening, which narrows a real doped crystal's gap, and only the hybrid has part of their exchange. The absorption edge is the lowest vertical transition that the carriers don't block, whether or not it's allowed, with no excitons or band tails. The band that holds no carriers is taken to shift as its edge does. The array folds host states near the conduction edge onto each other, and the dopant's self-consistent potential mixes them. The scattering potential is the root-mean-square matrix element between those that first become nearly level, about 0.92 eV from the edge and 0.56 Å⁻¹ apart, times the cell's volume. Where a second band is nearly level at the same wavevector, the mean includes the element with it too, which may be zero by symmetry. In the Born approximation the rate of scattering between them goes as its square. It isn't a mobility, and says nothing of scattering between other states. It's left out where the dopant mixes them strongly with further levels.", "known_error": "The masses missed our check against measured plasma energies: for 10 pairs of host and dopant, HSE06's median error was 32%, and the meta-GGAs' 19 to 34%. In HSE06, Mo in In₂O₃ got no mass, and counts as a miss. P in Ge was within 1%, Sn in In₂O₃ about 10% too light, C in GaAs 45% too heavy, and Nb in SrTiO₃ 65% too light. Two labs' masses for Al in ZnO themselves differ by a factor of 1.8. The rise of the absorption edge, or of the Fermi level over the valence edge, missed our check: for 10 donors in oxides and GaN, HSE06's was always above the measured one, by a median of 0.24 eV, or 82%, and the meta-GGAs' by 0.23 to 0.29 eV. It had the right order in 39 of the 41 pairs of one lab's samples that differ by over 0.05 eV. The gap's narrowing by carriers missed our check: for Si in β-Ga₂O₃ and Zn in GaAs, HSE06 gave only about 12% of that inferred from measurements, and the meta-GGAs about 5%. In our tests on F in ZnO and Al in Si, a cutoff of 620 eV with finer grids moved the meta-GGAs' change of gap, Fermi level and mass by at most 1%. For Al in 54 atoms of Si, a finer k-mesh moved HSE06's by 3%, 1% and under 1%. The array's shape matters. For 147 dopants in two shapes of cell, scaled to one concentration, r²SCAN's change of gap differed by a median of 0.012 eV (28% of it), and for one in ten by over 0.04 eV, or more than its own size. Between two shapes of cell, for 120 donors and acceptors in r²SCAN, the dopant's effect on the Fermi level differed by a median of 0.006 eV (2% of its depth), and for one in ten by over 0.04 eV (9%). Its effect on the mass differed by under 4% of the mass for nine in ten.", "r²SCAN, a meta-GGA": {"k_mesh": "3×3×3, through Γ", "spin": "It was run without spin.", "outcome": "Each dopant gives 1 free electron to the host's conduction band, or 6.3×10²⁰ cm⁻³.", "undoped_gap_eV": 2.964, "gap_change_eV": 0.081, "conduction_edge": {"shift_eV": 0.063, "weight_kept_percent": 97, "on_the_dopant_percent": 0.8}, "valence_edge": {"shift_eV": -0.018, "weight_kept_percent": 95, "on_the_dopant_percent": 0.0, "split_between": [{"shift_eV": -0.173, "weight_percent": 7}, {"shift_eV": -0.007, "weight_percent": 88}]}, "free_electrons": {"with_the_dopant": {"fermi_level_above_the_conduction_edge_eV": 0.78, "fermi_level_above_the_valence_edge_eV": 3.825, "absorption_edge's_rise_eV": 0.863, "optical_mass_in_electron_masses": 0.408, "unscreened_plasma_energy_eV": 1.46}, "undoped_in_a_uniform_background": {"gap_change_eV": -0.008, "fermi_level_above_the_conduction_edge_eV": 0.84, "absorption_edge's_rise_eV": 0.834, "optical_mass_in_electron_masses": 0.389, "unscreened_plasma_energy_eV": 1.5}, "undoped_with_rigid_bands": {"fermi_level_above_the_conduction_edge_eV": 0.838, "absorption_edge's_rise_eV": 0.839, "optical_mass_in_electron_masses": 0.39, "optical_mass_by_axis": {"along a": 0.397, "along b": 0.39, "normal to a and b": 0.381}, "unscreened_plasma_energy_eV": 1.5, "states_at_the_fermi_level_per_eV_cm3": 1.4e+21}, "rigid_bands'_change_with_spin_orbit_coupling": {"fermi_level's_depth_eV": 0.0, "optical_mass_percent": 0}}, "band_at_the_fermi_surface": {"slope_over_the_undoped_band's": 0.96, "with_only_the_seven_nearest_put_down_to_the_array": 0.95, "with_the_array's_own_slowing": 0.93, "weight_kept_percent": 94, "on_the_dopant_percent": 0.4, "on_the_replaced_atom_when_undoped_percent": 0.6}, "scattering_potential_for_electrons_eV_ang3": 160.0}, "TASK, a meta-GGA made for band gaps": {"k_mesh": "3×3×3, through Γ", "spin": "It was run without spin.", "outcome": "Each dopant gives 1 free electron to the host's conduction band, or 6.3×10²⁰ cm⁻³.", "undoped_gap_eV": 4.06, "gap_change_eV": 0.05, "conduction_edge": {"shift_eV": 0.032, "weight_kept_percent": 97, "on_the_dopant_percent": 0.6}, "valence_edge": {"shift_eV": -0.017, "weight_kept_percent": 96, "on_the_dopant_percent": 0.0}, "free_electrons": {"with_the_dopant": {"fermi_level_above_the_conduction_edge_eV": 0.725, "fermi_level_above_the_valence_edge_eV": 4.835, "absorption_edge's_rise_eV": 0.777, "optical_mass_in_electron_masses": 0.425, "unscreened_plasma_energy_eV": 1.43}, "undoped_in_a_uniform_background": {"gap_change_eV": -0.024, "fermi_level_above_the_conduction_edge_eV": 0.776, "absorption_edge's_rise_eV": 0.755, "optical_mass_in_electron_masses": 0.405, "unscreened_plasma_energy_eV": 1.47}, "undoped_with_rigid_bands": {"fermi_level_above_the_conduction_edge_eV": 0.773, "absorption_edge's_rise_eV": 0.775, "optical_mass_in_electron_masses": 0.406, "optical_mass_by_axis": {"along a": 0.42, "along b": 0.403, "normal to a and b": 0.395}, "unscreened_plasma_energy_eV": 1.47, "states_at_the_fermi_level_per_eV_cm3": 1.4e+21}}, "band_at_the_fermi_surface": {"slope_over_the_undoped_band's": 0.95, "with_only_the_seven_nearest_put_down_to_the_array": 0.95, "with_the_array's_own_slowing": 0.93, "weight_kept_percent": 94, "on_the_dopant_percent": 0.3, "on_the_replaced_atom_when_undoped_percent": 0.5}, "scattering_potential_for_electrons_eV_ang3": 170.0}, "LAK, a meta-GGA made for gaps and bonding": {"k_mesh": "3×3×3, through Γ", "spin": "It was run without spin.", "outcome": "Each dopant gives 1 free electron to the host's conduction band, or 6.3×10²⁰ cm⁻³.", "undoped_gap_eV": 3.245, "gap_change_eV": 0.079, "conduction_edge": {"shift_eV": 0.061, "weight_kept_percent": 97, "on_the_dopant_percent": 0.7}, "valence_edge": {"shift_eV": -0.018, "weight_kept_percent": 95, "on_the_dopant_percent": 0.0, "split_between": [{"shift_eV": -0.174, "weight_percent": 7}, {"shift_eV": -0.006, "weight_percent": 88}]}, "free_electrons": {"with_the_dopant": {"fermi_level_above_the_conduction_edge_eV": 0.764, "fermi_level_above_the_valence_edge_eV": 4.088, "absorption_edge's_rise_eV": 0.844, "optical_mass_in_electron_masses": 0.411, "unscreened_plasma_energy_eV": 1.46}, "undoped_in_a_uniform_background": {"gap_change_eV": -0.003, "fermi_level_above_the_conduction_edge_eV": 0.82, "absorption_edge's_rise_eV": 0.818, "optical_mass_in_electron_masses": 0.392, "unscreened_plasma_energy_eV": 1.49}, "undoped_with_rigid_bands": {"fermi_level_above_the_conduction_edge_eV": 0.82, "absorption_edge's_rise_eV": 0.82, "optical_mass_in_electron_masses": 0.393, "optical_mass_by_axis": {"along a": 0.4, "along b": 0.393, "normal to a and b": 0.385}, "unscreened_plasma_energy_eV": 1.49, "states_at_the_fermi_level_per_eV_cm3": 1.4e+21}}, "band_at_the_fermi_surface": {"slope_over_the_undoped_band's": 0.95, "with_only_the_seven_nearest_put_down_to_the_array": 0.95, "with_the_array's_own_slowing": 0.93, "weight_kept_percent": 94, "on_the_dopant_percent": 0.3, "on_the_replaced_atom_when_undoped_percent": 0.5}, "scattering_potential_for_electrons_eV_ang3": 160.0}, "no_result": {"HSE06": "It wasn't run in this cell."}, "agreement": "The methods agree on the number of free carriers. At the undoped lattice the gap widens in r²SCAN, TASK and LAK. Against the rigid bands', the optical mass changes by no more than 8% in r²SCAN, TASK and LAK."}, "run_times": ["PBEsol relaxation of a doped cell in VASP, 13 runs (60 atoms): 184 to 879 s each on 8 vCPUs (AMD EPYC, Intel Xeon).", "r²SCAN relaxation of a doped cell in VASP, 8 runs (60 to 150 atoms): 1,039 to 8,916 s each on 32 vCPUs (AMD EPYC).", "r²SCAN bands of the doped cell in VASP (150 atoms): 2,446 s on 32 vCPUs (AMD EPYC).", "r²SCAN bands of the undoped cell in VASP (150 atoms): 3,555 s on 32 vCPUs (AMD EPYC).", "r²SCAN bands of the undoped cell with carriers in a uniform background in VASP (150 atoms): 3,243 s on 32 vCPUs (AMD EPYC).", "TASK bands of the doped cell in VASP (150 atoms): 3,449 s on 32 vCPUs (AMD EPYC).", "TASK bands of the undoped cell in VASP (150 atoms): 3,076 s on 32 vCPUs (Intel Xeon).", "TASK bands of the undoped cell with carriers in a uniform background in VASP (150 atoms): 4,415 s on 32 vCPUs (AMD EPYC).", "LAK bands of the doped cell in VASP (150 atoms): 3,430 s on 32 vCPUs (AMD EPYC).", "LAK bands of the undoped cell in VASP (150 atoms): 3,774 s on 32 vCPUs (AMD EPYC).", "LAK bands of the undoped cell with carriers in a uniform background in VASP (150 atoms): 4,070 s on 32 vCPUs (AMD EPYC).", "r²SCAN stress of the doped cell in VASP (150 atoms): 3,643 s on 32 vCPUs (AMD EPYC).", "r²SCAN stress of the undoped cell in VASP (150 atoms): 4,655 s on 32 vCPUs (AMD EPYC)."]}